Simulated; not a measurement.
{"material": "Rh₂Si on AlGaN₂(0001)", "family": "contacts to nitride semiconductors", "design": {"semiconductor": "AlGaN2", "face": "(0001)", "contact": "Rh2Si"}, "name": "Rh₂Si on AlGaN₂(0001)", "semiconductor": "AlGaN2", "semiconductor_face": "(0001)", "contact": "Rh2Si", "contact_structure": "Co₂Si type", "contact_space_group": "Pnma", "spin": "none, so any magnetic order is left out", "terminating_element": null, "segregated_element": null, "method": "Periodic cells of alternating semiconductor and contact, each with two interfaces and its own orientation of the contact, which takes the strain. The learned potential PET-MAD chose each cell's endings and arrangement. Our DFT code then relaxed all but the semiconductor's middle in r²SCAN (PAW, 480 eV). A barrier joins r²SCAN's Fermi level to the bulk's HSE06 band edges through the electrostatic potential in that middle, with spin–orbit coupling in the valence edge. It is the named face's, and the interface energy is the mean of that face's and the opposite one's. The interface energy is against the bulk semiconductor and the strained contact, whose strain energy is the learned potential's, at the chemical potentials given, which are in the middle of any range that is left free, and against the pure element for any added atoms. That with no reservoir has each cell at the potentials that favour it least, of those that the two crystals allow with the difference between the two mixed elements held as given. A relaxation has settled once its forces are under 0.12 eV/Å and the next step promises under 0.03 eV, or once they are under 0.35 eV/Å and two steps have gained under 0.03 eV.", "check_against_measurements": {"summary": "This method failed its comparison with measurements on such contacts. Against published electron barriers of 13 contacts on GaN and AlN, it was 1.16 eV off (root mean square), though studies of n-type and p-type layers differ by more than that among themselves. Within one study, the difference between two contacts was 1.00 eV off, which is worse than the 0.42 eV of predicting none. AlGaN₂, BN, most compounds and interface energies are unchecked. That comparison came before the search was made to favour stoichiometric faces, and a rerun of most of its cases was still worse than predicting none. The calculated gaps of GaN and AlN are 3.15 and 5.61 eV, against a measured 3.43 (Liu et al., MRS Proceedings) and 6.02 (Physical Review B 82, 075208, 2010). So these values are this method's, and aren't known to be a real contact's.", "properties": {}}, "notes": ["across this face the ordered alloy is a stack of pure planes, and each face is tried with only three of its four endings, so which parent compound's layer the contact meets, and a surplus of up to a plane, needn't be a preference", "on this polar face the barrier is rough, as the potential's slope in the semiconductor's middle is followed in a straight line to the face", "every interface is clean and at 0 K; the search lets the outer 3 to 4 Å of each crystal mix, which for a reactive metal can take up most or all of the contact, as that may be only 11 Å thick", "the search is short and can miss the lowest arrangement, and the barriers have no image lowering or band bending", "the k-mesh is shifted to leave out the zone's centre, so states at a band's very edge aren't sampled; a negative barrier means that the Fermi level lies in the band, and its size is rough", "VASP supplied the band edges' small steps from the k-mesh to the true extrema, and the spin–orbit shift", "the two mixed elements' chemical potentials differ as the energies of formation of AlN and GaN do, or as nearly as the contact allows", "in choosing the cells, any more or less N than a stoichiometric face has was priced at whichever end of the semiconductor's range of chemical potentials favours it least", "AlGaN₂ is an ordered crystal, which stands for the alloy with equal parts", "the search could add or remove outer atoms, so the element that meets the contact needn't be the one that usually ends this face"], "electron_barrier_eV": 2.13, "hole_barrier_eV": 2.05, "hse06_band_gap_eV": 4.18, "interface_energy_J_per_m2": 1.79, "interface_energy_with_no_reservoir_J_per_m2": 2.18, "values_are": "means over the cells", "cells_without_a_result": 0, "barrier_standard_error_eV": 0.19, "barrier_standard_error_is": "from the 0.27 eV by which such a contact's cells usually scatter", "chemical_potentials_against_the_elements_eV": {"Al": -2.6, "Ga": -0.65, "N": -0.65, "Rh": -0.56, "Si": -1.12}, "cells": [{"contact_face": "(100)", "contact_strains_percent": [6.1, -2.1], "area_angstrom2": 60.0, "formula": "Al28Ga35N63Rh42Si25", "electron_barrier_eV": 2.13, "hole_barrier_eV": 2.05, "interface_energy_J_per_m2": 1.74, "rough_electron_barrier_at_the_opposite_face_eV": 1.84, "k_mesh": [4, 4, 1], "largest_force_eV_per_angstrom": 0.095, "relaxation_settled": true, "thickest_mixed_layer_angstrom": 0.0, "contact_atoms": 67, "contact_atoms_over_3.6_angstrom_from_the_semiconductors": 48, "structure_from_the_learned_potential": {"lattice_angstrom": [[-1.573, 8.172, 0.0], [-6.291, -5.448, 0.0], [-2.174, -0.311, 38.547]], "species": ["Si", "Si", "Rh", "Rh", "Rh", "Rh", "Rh", "Si", "Rh", "Rh", "Rh", "Rh", "Si", "Si", "Si", "Si", "N", "N", "N", "N", "N", "N", "N", "Ga", "Ga", "Ga", "Ga", "Ga", "Ga", "Ga", "N", "N", "N", "N", "N", "N", "N", "Al", "Al", "Al", "Al", "Al", "Al", "Al", "N", "N", "N", "N", "N", "N", "N", "Ga", "Ga", "Ga", "Ga", "Ga", "Ga", "Ga", "N", "N", "N", "N", "N", "N", "N", "Al", "Al", "Al", "Al", "Al", "Al", "Al", "N", "N", "N", "N", "N", "N", "N", "Ga", "Ga", "Ga", "Ga", "Ga", "Ga", "Ga", "N", "N", "N", "N", "N", "N", "N", "Al", "Al", "Al", "Al", "Al", "Al", "Al", "N", "N", "N", "N", "N", "N", "N", "Ga", "Ga", "Ga", "Ga", "Ga", "Ga", "Ga", "N", "N", "N", "N", "N", "N", "N", "Al", "Al", "Al", "Al", "Al", "Al", "Al", "N", "N", "N", "N", "N", "N", "N", "Ga", "Ga", "Ga", "Ga", "Ga", "Ga", "Ga", "Si", "Si", "Rh", "Rh", "Si", "Si", "Rh", "Rh", "Rh", "Rh", "Rh", "Rh", "Rh", "Si", "Si", "Si", "Si", "Rh", "Rh", "Rh", "Rh", "Rh", "Rh", "Rh", "Rh", "Si", "Si", "Si", "Si", "Rh", "Rh", "Rh", "Rh", "Rh", "Rh", "Rh", "Rh", "Si", "Si", "Si", "Si", "Rh", "Rh", "Rh", "Rh", "Rh", "Rh", "Rh", "Rh", "Si", "Si"], "cartesian_positions_angstrom": [[-1.389, 3.699, -15.126], [-0.516, -0.33, -15.109], [-3.689, 3.447, -14.723], [-2.763, -0.781, -14.63], [-6.287, 2.849, -14.024], [-5.65, -1.271, -14.035], [-1.786, 5.746, -13.767], [-6.149, -3.488, -13.29], [-4.309, 1.078, -13.311], [-3.791, -2.839, -12.758], [-0.857, -0.035, -12.636], [-2.025, 3.058, -12.629], [-6.271, 0.222, -12.358], [-4.51, 3.105, -12.262], [-3.09, -0.541, -12.235], [-3.145, 5.212, -12.087], [-6.296, 0.035, -10.6], [-0.054, -0.005, -10.588], [-4.665, -2.738, -10.579], [-1.586, 2.741, -10.532], [-4.715, 2.767, -10.509], [-3.171, -0.08, -10.5], [-3.103, 5.438, -10.358], [-6.282, -3.629, -10.009], [-3.122, 1.798, -9.905], [-6.338, 1.879, -9.904], [-4.755, -0.968, -9.862], [-1.525, 4.491, -9.809], [-1.532, -0.885, -9.786], [-4.757, 4.57, -9.759], [-6.284, -3.631, -7.96], [-6.294, 1.82, -7.94], [-3.15, 1.802, -7.931], [-4.736, -0.909, -7.912], [-1.555, 4.543, -7.876], [-1.575, -0.907, -7.86], [-4.716, 4.54, -7.843], [-1.562, 2.705, -7.339], [-6.285, -5.426, -7.327], [-3.156, -0.0, -7.315], [-4.714, 2.71, -7.319], [-4.742, -2.728, -7.311], [-6.288, 0.012, -7.307], [-3.136, 5.447, -7.288], [-4.726, -2.72, -5.427], [-6.29, 0.007, -5.428], [-3.151, -0.0, -5.432], [-4.719, 2.718, -5.435], [0.004, 0.005, -5.437], [-1.575, 2.719, -5.444], [-3.142, 5.447, -5.413], [-6.295, -3.63, -4.755], [-1.57, 4.534, -4.757], [-4.72, -0.906, -4.752], [-6.292, 1.82, -4.752], [-1.571, -0.904, -4.758], [-3.145, 1.816, -4.757], [-4.722, 4.539, -4.758], [-6.291, -3.632, -2.798], [-1.573, 4.54, -2.798], [-4.718, -0.908, -2.798], [-6.291, 1.816, -2.798], [-1.573, -0.908, -2.798], [-3.145, 1.816, -2.798], [-4.718, 4.54, -2.798], [-4.718, -2.724, -2.226], [-6.291, 0.0, -2.226], [-3.145, 0.0, -2.226], [-4.718, 2.724, -2.226], [0.0, 0.0, -2.226], [-1.573, 2.724, -2.226], [-3.145, 5.448, -2.226], [-4.718, -2.724, -0.334], [-6.291, 0.0, -0.334], [-3.145, 0.0, -0.334], [-4.718, 2.724, -0.334], [0.0, 0.0, -0.334], [-1.573, 2.724, -0.334], [-3.145, 5.448, -0.334], [-6.291, -3.632, 0.334], [-1.573, 4.54, 0.334], [-4.718, -0.908, 0.334], [-6.291, 1.816, 0.334], [-1.573, -0.908, 0.334], [-3.145, 1.816, 0.334], [-4.718, 4.54, 0.334], [-6.291, -3.632, 2.3], [-1.573, 4.54, 2.3], [-4.718, -0.908, 2.3], [-6.291, 1.816, 2.3], [-1.573, -0.908, 2.3], [-3.145, 1.816, 2.3], [-4.718, 4.54, 2.3], [-4.718, -2.724, 2.872], [-6.291, 0.0, 2.872], [-3.145, 0.0, 2.872], [-4.718, 2.724, 2.872], [0.0, 0.0, 2.872], [-1.573, 2.724, 2.872], [-3.145, 5.448, 2.872], [-4.715, -2.721, 4.772], [-6.291, -0.0, 4.767], [-3.149, -0.005, 4.767], [-4.717, 2.728, 4.771], [-0.006, -0.003, 4.774], [-1.574, 2.731, 4.771], [-3.149, 5.45, 4.762], [-6.289, -3.629, 5.416], [-1.578, 4.554, 5.428], [-4.721, -0.905, 5.436], [-6.288, 1.814, 5.422], [-1.582, -0.916, 5.432], [-3.144, 1.809, 5.418], [-4.713, 4.545, 5.432], [-1.582, 4.567, 7.394], [-1.586, -0.926, 7.403], [-3.138, 1.799, 7.385], [-6.291, -3.627, 7.388], [-6.282, 1.816, 7.392], [-4.723, -0.905, 7.41], [-4.708, 4.543, 7.406], [-0.01, -0.012, 7.909], [-1.582, 2.752, 7.907], [-4.699, 2.723, 7.931], [-4.711, -2.722, 7.953], [-6.297, 0.001, 7.98], [-3.144, -0.013, 7.983], [-3.149, 5.446, 8.028], [-0.013, -0.018, 9.791], [-1.593, 2.8, 9.785], [-4.662, 2.713, 9.83], [-4.727, -2.729, 9.858], [-6.302, 0.014, 9.891], [-3.133, -0.028, 9.906], [-3.174, 5.44, 9.976], [-6.374, -3.649, 10.355], [-6.278, 1.886, 10.448], [-3.079, 1.806, 10.498], [-4.762, 4.497, 10.606], [-4.731, -0.913, 10.611], [-1.516, -0.906, 10.635], [-1.574, 4.559, 10.694], [-5.489, -3.159, 12.6], [-6.192, 0.84, 12.78], [-1.506, 1.786, 12.717], [-5.709, 3.151, 12.855], [-2.694, -0.354, 13.046], [-3.376, 3.346, 13.015], [-4.911, -1.028, 13.174], [-2.042, 7.349, 13.234], [-1.432, 4.529, 13.292], [-4.324, 5.442, 13.767], [-3.867, 1.372, 14.146], [-5.601, -3.265, 14.831], [-6.391, 0.825, 15.075], [-1.605, 1.764, 15.189], [-2.435, 5.845, 15.124], [-5.571, 3.138, 15.411], [-4.774, -1.013, 15.642], [-3.2, 3.571, 15.667], [-2.399, -0.508, 15.64], [-6.913, -1.489, 16.503], [-7.688, 2.777, 16.492], [-3.637, -2.9, 16.702], [-4.409, 1.22, 16.825], [-2.552, 5.801, 17.461], [-1.819, 1.693, 17.567], [-6.538, 0.82, 17.837], [-5.735, -3.295, 17.742], [-3.413, 3.524, 18.082], [-2.63, -0.583, 18.072], [-5.71, 3.067, 18.445], [-4.945, -1.0, 18.405], [-1.316, 3.944, 19.163], [-0.519, -0.193, 19.152], [-4.546, 5.428, 19.387], [-3.763, 1.321, 19.474], [-6.384, 0.825, 20.245], [-5.622, -3.261, 20.089], [-2.45, 5.819, 20.29], [-1.636, 1.741, 20.405], [-5.57, 3.133, 20.818], [-4.768, -1.011, 20.789], [-3.248, 3.534, 21.091], [-2.479, -0.525, 21.09], [-6.825, -1.467, 21.857], [-7.678, 2.791, 21.81], [-3.678, -2.88, 22.098], [-4.417, 1.222, 22.197], [-2.483, 5.833, 22.596], [-1.826, 1.658, 22.82], [-6.531, 0.78, 22.944], [-5.808, -3.251, 23.259]]}, "structure_relaxed_in_r2scan": {"lattice_angstrom": [[-1.573, 8.172, 0.0], [-6.291, -5.448, 0.0], [-2.165, -0.298, 38.594]], "species": ["Si", "Si", "Rh", "Rh", "Rh", "Rh", "Rh", "Si", "Rh", "Rh", "Rh", "Rh", "Si", "Si", "Si", "Si", "N", "N", "N", "N", "N", "N", "N", "Ga", "Ga", "Ga", "Ga", "Ga", "Ga", "Ga", "N", "N", "N", "N", "N", "N", "N", "Al", "Al", "Al", "Al", "Al", "Al", "Al", "N", "N", "N", "N", "N", "N", "N", "Ga", "Ga", "Ga", "Ga", "Ga", "Ga", "Ga", "N", "N", "N", "N", "N", "N", "N", "Al", "Al", "Al", "Al", "Al", "Al", "Al", "N", "N", "N", "N", "N", "N", "N", "Ga", "Ga", "Ga", "Ga", "Ga", "Ga", "Ga", "N", "N", "N", "N", "N", "N", "N", "Al", "Al", "Al", "Al", "Al", "Al", "Al", "N", "N", "N", "N", "N", "N", "N", "Ga", "Ga", "Ga", "Ga", "Ga", "Ga", "Ga", "N", "N", "N", "N", "N", "N", "N", "Al", "Al", "Al", "Al", "Al", "Al", "Al", "N", "N", "N", "N", "N", "N", "N", "Ga", "Ga", "Ga", "Ga", "Ga", "Ga", "Ga", "Si", "Si", "Rh", "Rh", "Si", "Si", "Rh", "Rh", "Rh", "Rh", "Rh", "Rh", "Rh", "Si", "Si", "Si", "Si", "Rh", "Rh", "Rh", "Rh", "Rh", "Rh", "Rh", "Rh", "Si", "Si", "Si", "Si", "Rh", "Rh", "Rh", "Rh", "Rh", "Rh", "Rh", "Rh", "Si", "Si", "Si", "Si", "Rh", "Rh", "Rh", "Rh", "Rh", "Rh", "Rh", "Rh", "Si", "Si"], "cartesian_positions_angstrom": [[-1.437, 3.712, -15.16], [-0.564, -0.312, -15.118], [-3.688, 3.372, -14.768], [-2.808, -0.776, -14.623], [-6.314, 2.907, -14.054], [-5.708, -1.332, -14.046], [-1.782, 5.767, -13.769], [-6.155, -3.498, -13.308], [-4.439, 1.039, -13.37], [-3.779, -2.822, -12.739], [-0.857, -0.039, -12.652], [-2.022, 3.079, -12.661], [-6.321, 0.163, -12.35], [-4.489, 3.066, -12.276], [-3.077, -0.407, -12.246], [-3.144, 5.197, -12.11], [-6.303, 0.024, -10.584], [-0.051, -0.001, -10.545], [-4.663, -2.733, -10.553], [-1.585, 2.742, -10.499], [-4.71, 2.77, -10.506], [-3.172, -0.065, -10.48], [-3.101, 5.432, -10.373], [-6.28, -3.628, -9.998], [-3.12, 1.808, -9.896], [-6.332, 1.878, -9.916], [-4.753, -0.963, -9.866], [-1.53, 4.49, -9.802], [-1.538, -0.89, -9.797], [-4.751, 4.569, -9.764], [-6.283, -3.629, -7.933], [-6.289, 1.818, -7.933], [-3.15, 1.804, -7.911], [-4.735, -0.906, -7.902], [-1.556, 4.546, -7.858], [-1.576, -0.91, -7.855], [-4.713, 4.541, -7.835], [-1.561, 2.708, -7.338], [-6.283, -5.43, -7.336], [-3.156, -0.001, -7.317], [-4.715, 2.712, -7.319], [-4.738, -2.726, -7.315], [-6.287, 0.014, -7.308], [-3.135, 5.448, -7.288], [-4.722, -2.72, -5.42], [-6.288, 0.006, -5.418], [-3.148, -0.002, -5.422], [-4.719, 2.719, -5.424], [0.005, 0.002, -5.433], [-1.573, 2.719, -5.433], [-3.142, 5.447, -5.404], [-6.293, -3.632, -4.761], [-1.568, 4.534, -4.76], [-4.718, -0.907, -4.756], [-6.292, 1.82, -4.756], [-1.569, -0.904, -4.762], [-3.145, 1.815, -4.761], [-4.721, 4.539, -4.762], [-6.291, -3.632, -2.798], [-1.573, 4.54, -2.798], [-4.718, -0.908, -2.798], [-6.291, 1.816, -2.798], [-1.573, -0.908, -2.798], [-3.145, 1.816, -2.798], [-4.718, 4.54, -2.798], [-4.718, -2.724, -2.226], [-6.291, 0.0, -2.226], [-3.145, 0.0, -2.226], [-4.718, 2.724, -2.226], [0.0, 0.0, -2.226], [-1.573, 2.724, -2.226], [-3.145, 5.448, -2.226], [-4.718, -2.724, -0.334], [-6.291, 0.0, -0.334], [-3.145, 0.0, -0.334], [-4.718, 2.724, -0.334], [0.0, 0.0, -0.334], [-1.573, 2.724, -0.334], [-3.145, 5.448, -0.334], [-6.291, -3.632, 0.334], [-1.573, 4.54, 0.334], [-4.718, -0.908, 0.334], [-6.291, 1.816, 0.334], [-1.573, -0.908, 0.334], [-3.145, 1.816, 0.334], [-4.718, 4.54, 0.334], [-6.291, -3.632, 2.3], [-1.573, 4.54, 2.3], [-4.718, -0.908, 2.3], [-6.291, 1.816, 2.3], [-1.573, -0.908, 2.3], [-3.145, 1.816, 2.3], [-4.718, 4.54, 2.3], [-4.718, -2.724, 2.872], [-6.291, 0.0, 2.872], [-3.145, 0.0, 2.872], [-4.718, 2.724, 2.872], [0.0, 0.0, 2.872], [-1.573, 2.724, 2.872], [-3.145, 5.448, 2.872], [-4.71, -2.719, 4.765], [-6.286, 0.002, 4.761], [-3.145, -0.005, 4.76], [-4.714, 2.73, 4.764], [-0.003, -0.002, 4.767], [-1.57, 2.734, 4.765], [-3.146, 5.452, 4.756], [-6.284, -3.628, 5.419], [-1.576, 4.56, 5.43], [-4.717, -0.904, 5.443], [-6.285, 1.816, 5.426], [-1.579, -0.915, 5.44], [-3.141, 1.809, 5.418], [-4.709, 4.548, 5.439], [-1.58, 4.578, 7.384], [-1.58, -0.919, 7.401], [-3.13, 1.802, 7.368], [-6.284, -3.623, 7.374], [-6.277, 1.822, 7.382], [-4.717, -0.9, 7.407], [-4.704, 4.549, 7.401], [-0.003, -0.005, 7.925], [-1.574, 2.758, 7.903], [-4.69, 2.724, 7.936], [-4.708, -2.719, 7.972], [-6.293, 0.009, 7.991], [-3.137, -0.005, 8.001], [-3.148, 5.453, 8.047], [0.001, -0.004, 9.796], [-1.579, 2.824, 9.755], [-4.638, 2.707, 9.812], [-4.717, -2.725, 9.866], [-6.297, 0.028, 9.889], [-3.116, -0.017, 9.91], [-3.176, 5.45, 9.988], [-6.383, -3.631, 10.387], [-6.255, 1.904, 10.473], [-3.052, 1.823, 10.516], [-4.765, 4.48, 10.621], [-4.717, -0.902, 10.625], [-1.503, -0.89, 10.668], [-1.57, 4.561, 10.687], [-5.525, -3.179, 12.63], [-6.214, 0.846, 12.751], [-1.549, 1.753, 12.682], [-5.7, 3.15, 12.848], [-2.703, -0.425, 13.114], [-3.379, 3.346, 13.008], [-4.94, -1.023, 13.159], [-2.038, 7.384, 13.266], [-1.441, 4.506, 13.302], [-4.388, 5.402, 13.889], [-3.826, 1.37, 14.156], [-5.61, -3.295, 14.858], [-6.388, 0.808, 15.037], [-1.604, 1.748, 15.208], [-2.426, 5.827, 15.121], [-5.565, 3.117, 15.441], [-4.771, -1.017, 15.658], [-3.201, 3.548, 15.707], [-2.398, -0.53, 15.693], [-6.926, -1.502, 16.467], [-7.686, 2.753, 16.5], [-3.658, -2.931, 16.701], [-4.458, 1.234, 16.804], [-2.578, 5.772, 17.445], [-1.84, 1.674, 17.564], [-6.578, 0.818, 17.87], [-5.766, -3.304, 17.765], [-3.431, 3.512, 18.12], [-2.651, -0.587, 18.115], [-5.723, 3.061, 18.489], [-4.98, -1.002, 18.385], [-1.324, 3.943, 19.172], [-0.531, -0.236, 19.169], [-4.543, 5.45, 19.402], [-3.771, 1.308, 19.473], [-6.377, 0.824, 20.289], [-5.619, -3.257, 20.098], [-2.439, 5.798, 20.309], [-1.632, 1.733, 20.395], [-5.567, 3.144, 20.848], [-4.757, -1.035, 20.765], [-3.244, 3.52, 21.121], [-2.485, -0.51, 21.133], [-6.803, -1.467, 21.904], [-7.685, 2.802, 21.83], [-3.712, -2.886, 22.147], [-4.399, 1.176, 22.22], [-2.504, 5.842, 22.611], [-1.837, 1.673, 22.813], [-6.535, 0.798, 22.905], [-5.822, -3.274, 23.343]]}}, {"contact_face": "(001)", "contact_strains_percent": [6.9, -0.1], "area_angstrom2": 68.5, "formula": "Al32Ga40N72Rh45Si24", "electron_barrier_eV": 2.14, "hole_barrier_eV": 2.05, "interface_energy_J_per_m2": 1.83, "rough_electron_barrier_at_the_opposite_face_eV": 2.15, "k_mesh": [6, 2, 1], "largest_force_eV_per_angstrom": 0.083, "relaxation_settled": true, "thickest_mixed_layer_angstrom": 0.0, "contact_atoms": 69, "contact_atoms_over_3.6_angstrom_from_the_semiconductors": 49, "structure_from_the_learned_potential": {"lattice_angstrom": [[0.0, 5.448, 0.0], [-12.582, 0.0, 0.0], [-1.044, 1.341, 37.295]], "species": ["Rh", "Rh", "Rh", "Rh", "Rh", "Rh", "Si", "Si", "Si", "Rh", "Rh", "Rh", "Rh", "Rh", "Rh", "Si", "Si", "Si", "N", "N", "N", "N", "N", "N", "N", "N", "Ga", "Ga", "Ga", "Ga", "Ga", "Ga", "Ga", "Ga", "N", "N", "N", "N", "N", "N", "N", "N", "Al", "Al", "Al", "Al", "Al", "Al", "Al", "Al", "N", "N", "N", "N", "N", "N", "N", "N", "Ga", "Ga", "Ga", "Ga", "Ga", "Ga", "Ga", "Ga", "N", "N", "N", "N", "N", "N", "N", "N", "Al", "Al", "Al", "Al", "Al", "Al", "Al", "Al", "N", "N", "N", "N", "N", "N", "N", "N", "Ga", "Ga", "Ga", "Ga", "Ga", "Ga", "Ga", "Ga", "N", "N", "N", "N", "N", "N", "N", "N", "Al", "Al", "Al", "Al", "Al", "Al", "Al", "Al", "N", "N", "N", "N", "N", "N", "N", "N", "Ga", "Ga", "Ga", "Ga", "Ga", "Ga", "Ga", "Ga", "N", "N", "N", "N", "N", "N", "N", "N", "Al", "Al", "Al", "Al", "Al", "Al", "Al", "Al", "N", "N", "N", "N", "N", "N", "N", "N", "Ga", "Ga", "Ga", "Ga", "Ga", "Ga", "Ga", "Ga", "Rh", "Rh", "Rh", "Si", "Si", "Si", "Rh", "Rh", "Rh", "Rh", "Rh", "Rh", "Si", "Si", "Si", "Rh", "Rh", "Rh", "Rh", "Rh", "Rh", "Si", "Si", "Si", "Rh", "Rh", "Rh", "Rh", "Rh", "Rh", "Si", "Si", "Si", "Rh", "Rh", "Rh", "Rh", "Rh", "Rh", "Si", "Si", "Si", "Rh", "Rh", "Rh", "Rh", "Rh", "Rh", "Si", "Si", "Si"], "cartesian_positions_angstrom": [[-9.439, 2.054, -15.093], [-1.222, 1.954, -15.028], [-5.131, 1.967, -15.026], [-0.806, 4.678, -14.264], [-9.446, 4.793, -14.307], [-5.524, 4.684, -14.261], [-3.163, 2.936, -13.623], [-7.481, 3.446, -13.641], [-11.443, 3.451, -13.621], [-11.514, 1.119, -13.513], [-7.394, 1.124, -13.492], [-3.161, 5.15, -12.633], [-1.182, 2.676, -12.441], [-5.138, 2.69, -12.436], [-9.499, 2.748, -12.323], [-9.456, 0.472, -12.302], [-5.535, 0.346, -12.226], [-0.772, 0.34, -12.23], [-0.089, 0.004, -10.6], [-9.44, 0.036, -10.587], [-6.208, 0.007, -10.596], [-10.933, 2.731, -10.51], [-7.933, 2.732, -10.51], [-3.148, 5.396, -10.5], [-1.55, 2.695, -10.412], [-4.743, 2.694, -10.412], [-7.834, 4.53, -9.951], [-11.043, 4.532, -9.948], [-3.146, 1.769, -9.893], [-12.52, 1.835, -9.869], [-6.354, 1.838, -9.862], [-4.682, 4.498, -9.807], [-1.614, 4.497, -9.806], [-9.43, 1.844, -9.745], [-11.015, 4.556, -7.958], [-7.859, 4.558, -7.957], [-12.562, 1.811, -7.904], [-6.31, 1.812, -7.898], [-3.145, 1.8, -7.899], [-4.723, 4.537, -7.867], [-1.569, 4.538, -7.868], [-9.436, 1.811, -7.832], [-7.858, 2.741, -7.317], [-1.574, 2.707, -7.326], [-4.717, 2.707, -7.324], [-11.014, 2.739, -7.317], [-9.436, 5.437, -7.325], [-12.575, 0.003, -7.318], [-6.299, 0.003, -7.318], [-3.146, 0.001, -7.297], [-9.438, -0.006, -5.437], [-11.013, 2.734, -5.43], [-6.299, 5.448, -5.43], [-7.862, 2.734, -5.429], [-3.146, 5.445, -5.414], [-4.721, 2.719, -5.431], [0.005, 0.0, -5.431], [-1.572, 2.719, -5.432], [-11.009, 4.543, -4.753], [-12.582, 1.817, -4.759], [-7.866, 4.544, -4.753], [-9.437, 1.818, -4.768], [-4.723, 4.537, -4.76], [-6.292, 1.817, -4.759], [-1.57, 4.536, -4.761], [-3.146, 1.816, -4.758], [-11.009, 4.54, -2.798], [-12.582, 1.816, -2.798], [-7.864, 4.54, -2.798], [-9.436, 1.816, -2.798], [-4.718, 4.54, -2.798], [-6.291, 1.816, -2.798], [-1.573, 4.54, -2.798], [-3.145, 1.816, -2.798], [-9.436, 0.0, -2.226], [-11.009, 2.724, -2.226], [-6.291, 5.448, -2.226], [-7.864, 2.724, -2.226], [-3.145, 5.448, -2.226], [-4.718, 2.724, -2.226], [0.0, 0.0, -2.226], [-1.573, 2.724, -2.226], [-9.436, 0.0, -0.334], [-11.009, 2.724, -0.334], [-6.291, 5.448, -0.334], [-7.864, 2.724, -0.334], [-3.145, 5.448, -0.334], [-4.718, 2.724, -0.334], [0.0, 0.0, -0.334], [-1.573, 2.724, -0.334], [-11.009, 4.54, 0.334], [-12.582, 1.816, 0.334], [-7.864, 4.54, 0.334], [-9.436, 1.816, 0.334], [-4.718, 4.54, 0.334], [-6.291, 1.816, 0.334], [-1.573, 4.54, 0.334], [-3.145, 1.816, 0.334], [-11.009, 4.54, 2.3], [-12.582, 1.816, 2.3], [-7.864, 4.54, 2.3], [-9.436, 1.816, 2.3], [-4.718, 4.54, 2.3], [-6.291, 1.816, 2.3], [-1.573, 4.54, 2.3], [-3.145, 1.816, 2.3], [-9.436, 0.0, 2.872], [-11.009, 2.724, 2.872], [-6.291, 5.448, 2.872], [-7.864, 2.724, 2.872], [-3.145, 5.448, 2.872], [-4.718, 2.724, 2.872], [0.0, 0.0, 2.872], [-1.573, 2.724, 2.872], [-9.431, -0.0, 4.771], [-11.004, 2.724, 4.766], [-6.291, 5.452, 4.787], [-7.858, 2.728, 4.771], [-3.153, 5.447, 4.772], [-4.725, 2.728, 4.771], [-0.002, -0.003, 4.76], [-1.581, 2.723, 4.766], [-11.009, 4.543, 5.414], [-12.583, 1.815, 5.405], [-7.864, 4.536, 5.44], [-9.427, 1.818, 5.421], [-4.718, 4.536, 5.442], [-6.291, 1.825, 5.444], [-1.575, 4.542, 5.416], [-3.156, 1.817, 5.424], [-0.001, 1.813, 7.359], [-11.012, 4.546, 7.378], [-1.571, 4.545, 7.381], [-3.16, 1.815, 7.39], [-9.421, 1.818, 7.386], [-6.29, 1.832, 7.43], [-7.865, 4.533, 7.429], [-4.714, 4.53, 7.432], [-1.575, 2.719, 7.917], [-11.008, 2.721, 7.911], [-12.583, 0.009, 7.938], [-6.289, 0.014, 7.95], [-3.132, 0.008, 7.955], [-9.45, 0.009, 7.946], [-7.871, 2.714, 8.012], [-4.709, 2.712, 8.017], [-1.58, 2.705, 9.788], [-11.009, 2.71, 9.782], [-6.29, 0.024, 9.846], [-3.116, 0.001, 9.862], [-12.584, 0.016, 9.852], [-9.468, 0.005, 9.85], [-7.876, 2.692, 9.956], [-4.707, 2.689, 9.964], [-4.71, 4.586, 10.44], [-7.875, 4.593, 10.428], [-1.541, 4.493, 10.498], [-11.04, 4.499, 10.491], [-0.001, 1.825, 10.519], [-3.031, 1.77, 10.647], [-9.556, 1.774, 10.629], [-6.291, 1.786, 10.721], [-4.293, 3.116, 12.4], [-8.271, 3.102, 12.365], [-12.575, 3.366, 12.484], [-6.284, 4.414, 13.009], [-10.427, 4.436, 13.051], [-2.152, 4.439, 13.071], [-2.106, 1.383, 13.152], [-10.485, 1.371, 13.119], [-6.284, 1.298, 13.206], [-8.385, 5.065, 14.224], [-4.189, 5.082, 14.258], [-12.592, 5.229, 14.344], [-12.592, 2.06, 14.395], [-4.157, 1.965, 14.458], [-8.43, 1.95, 14.402], [-6.273, 3.348, 15.114], [-10.542, 3.356, 15.111], [-2.063, 3.372, 15.15], [-2.168, 0.668, 15.884], [-6.287, 0.63, 15.891], [-10.42, 0.653, 15.84], [-4.218, 4.759, 16.596], [-8.364, 4.739, 16.549], [-12.613, 4.69, 16.595], [-4.213, 2.403, 16.783], [-8.37, 2.396, 16.705], [-12.587, 2.32, 16.74], [-2.126, 4.103, 17.844], [-6.291, 4.09, 17.851], [-10.494, 4.089, 17.785], [-2.113, 1.734, 17.988], [-6.302, 1.733, 17.982], [-10.473, 1.723, 17.93], [-4.21, 0.394, 18.71], [-8.401, 0.382, 18.632], [-12.586, 0.351, 18.662], [-4.2, 3.15, 19.561], [-8.384, 3.083, 19.413], [-12.619, 3.072, 19.413], [-2.137, 4.442, 20.194], [-6.27, 4.454, 20.19], [-10.5, 4.455, 20.094], [-2.106, 1.339, 20.313], [-6.308, 1.354, 20.311], [-10.499, 1.402, 20.256], [-4.211, 5.22, 21.536], [-8.434, 5.066, 21.288], [-12.556, 5.043, 21.308], [-4.22, 2.066, 21.703], [-8.394, 1.985, 21.503], [-12.603, 1.968, 21.494]]}, "structure_relaxed_in_r2scan": {"lattice_angstrom": [[0.0, 5.448, 0.0], [-12.582, 0.0, 0.0], [-1.046, 1.33, 37.32]], "species": ["Rh", "Rh", "Rh", "Rh", "Rh", "Rh", "Si", "Si", "Si", "Rh", "Rh", "Rh", "Rh", "Rh", "Rh", "Si", "Si", "Si", "N", "N", "N", "N", "N", "N", "N", "N", "Ga", "Ga", "Ga", "Ga", "Ga", "Ga", "Ga", "Ga", "N", "N", "N", "N", "N", "N", "N", "N", "Al", "Al", "Al", "Al", "Al", "Al", "Al", "Al", "N", "N", "N", "N", "N", "N", "N", "N", "Ga", "Ga", "Ga", "Ga", "Ga", "Ga", "Ga", "Ga", "N", "N", "N", "N", "N", "N", "N", "N", "Al", "Al", "Al", "Al", "Al", "Al", "Al", "Al", "N", "N", "N", "N", "N", "N", "N", "N", "Ga", "Ga", "Ga", "Ga", "Ga", "Ga", "Ga", "Ga", "N", "N", "N", "N", "N", "N", "N", "N", "Al", "Al", "Al", "Al", "Al", "Al", "Al", "Al", "N", "N", "N", "N", "N", "N", "N", "N", "Ga", "Ga", "Ga", "Ga", "Ga", "Ga", "Ga", "Ga", "N", "N", "N", "N", "N", "N", "N", "N", "Al", "Al", "Al", "Al", "Al", "Al", "Al", "Al", "N", "N", "N", "N", "N", "N", "N", "N", "Ga", "Ga", "Ga", "Ga", "Ga", "Ga", "Ga", "Ga", "Rh", "Rh", "Rh", "Si", "Si", "Si", "Rh", "Rh", "Rh", "Rh", "Rh", "Rh", "Si", "Si", "Si", "Rh", "Rh", "Rh", "Rh", "Rh", "Rh", "Si", "Si", "Si", "Rh", "Rh", "Rh", "Rh", "Rh", "Rh", "Si", "Si", "Si", "Rh", "Rh", "Rh", "Rh", "Rh", "Rh", "Si", "Si", "Si", "Rh", "Rh", "Rh", "Rh", "Rh", "Rh", "Si", "Si", "Si"], "cartesian_positions_angstrom": [[-9.44, 2.025, -15.116], [-1.22, 1.929, -15.041], [-5.1, 1.928, -15.044], [-0.784, 4.674, -14.254], [-9.448, 4.774, -14.318], [-5.526, 4.667, -14.256], [-3.147, 2.947, -13.666], [-7.491, 3.438, -13.675], [-11.406, 3.443, -13.662], [-11.488, 1.132, -13.512], [-7.4, 1.128, -13.506], [-3.151, 5.144, -12.63], [-1.201, 2.687, -12.449], [-5.09, 2.681, -12.453], [-9.451, 2.738, -12.304], [-9.443, 0.448, -12.302], [-5.567, 0.344, -12.236], [-0.733, 0.349, -12.235], [-0.094, 0.012, -10.583], [-9.439, 0.038, -10.569], [-6.202, 0.012, -10.582], [-10.937, 2.74, -10.494], [-7.938, 2.741, -10.495], [-3.147, 5.392, -10.498], [-1.548, 2.694, -10.392], [-4.745, 2.695, -10.394], [-7.832, 4.538, -9.95], [-11.045, 4.538, -9.949], [-3.147, 1.77, -9.894], [-12.522, 1.842, -9.866], [-6.353, 1.843, -9.866], [-4.68, 4.496, -9.808], [-1.614, 4.496, -9.808], [-9.437, 1.844, -9.75], [-11.014, 4.558, -7.948], [-7.86, 4.558, -7.948], [-12.559, 1.811, -7.889], [-6.314, 1.811, -7.89], [-3.146, 1.799, -7.886], [-4.723, 4.54, -7.857], [-1.569, 4.54, -7.857], [-9.437, 1.811, -7.826], [-7.86, 2.74, -7.318], [-1.573, 2.708, -7.328], [-4.719, 2.707, -7.328], [-11.014, 2.74, -7.318], [-9.437, 5.441, -7.323], [-12.574, 0.004, -7.315], [-6.3, 0.005, -7.316], [-3.146, 0.002, -7.295], [-9.436, -0.006, -5.427], [-11.011, 2.734, -5.423], [-6.297, 5.448, -5.421], [-7.862, 2.735, -5.423], [-3.146, 5.444, -5.406], [-4.72, 2.718, -5.425], [0.006, -0.0, -5.421], [-1.571, 2.718, -5.426], [-11.008, 4.543, -4.754], [-12.581, 1.817, -4.762], [-7.865, 4.543, -4.754], [-9.436, 1.818, -4.77], [-4.722, 4.535, -4.763], [-6.292, 1.817, -4.762], [-1.569, 4.535, -4.762], [-3.146, 1.815, -4.761], [-11.009, 4.54, -2.798], [-12.582, 1.816, -2.798], [-7.864, 4.54, -2.798], [-9.436, 1.816, -2.798], [-4.718, 4.54, -2.798], [-6.291, 1.816, -2.798], [-1.573, 4.54, -2.798], [-3.145, 1.816, -2.798], [-9.436, 0.0, -2.226], [-11.009, 2.724, -2.226], [-6.291, 5.448, -2.226], [-7.864, 2.724, -2.226], [-3.145, 5.448, -2.226], [-4.718, 2.724, -2.226], [0.0, 0.0, -2.226], [-1.573, 2.724, -2.226], [-9.436, 0.0, -0.334], [-11.009, 2.724, -0.334], [-6.291, 5.448, -0.334], [-7.864, 2.724, -0.334], [-3.145, 5.448, -0.334], [-4.718, 2.724, -0.334], [0.0, 0.0, -0.334], [-1.573, 2.724, -0.334], [-11.009, 4.54, 0.334], [-12.582, 1.816, 0.334], [-7.864, 4.54, 0.334], [-9.436, 1.816, 0.334], [-4.718, 4.54, 0.334], [-6.291, 1.816, 0.334], [-1.573, 4.54, 0.334], [-3.145, 1.816, 0.334], [-11.009, 4.54, 2.3], [-12.582, 1.816, 2.3], [-7.864, 4.54, 2.3], [-9.436, 1.816, 2.3], [-4.718, 4.54, 2.3], [-6.291, 1.816, 2.3], [-1.573, 4.54, 2.3], [-3.145, 1.816, 2.3], [-9.436, 0.0, 2.872], [-11.009, 2.724, 2.872], [-6.291, 5.448, 2.872], [-7.864, 2.724, 2.872], [-3.145, 5.448, 2.872], [-4.718, 2.724, 2.872], [0.0, 0.0, 2.872], [-1.573, 2.724, 2.872], [-9.432, -0.001, 4.764], [-11.006, 2.725, 4.762], [-6.291, 5.45, 4.777], [-7.859, 2.728, 4.764], [-3.15, 5.447, 4.765], [-4.723, 2.727, 4.765], [-0.001, -0.002, 4.756], [-1.578, 2.726, 4.762], [-11.01, 4.544, 5.422], [-12.583, 1.814, 5.413], [-7.864, 4.538, 5.441], [-9.429, 1.818, 5.423], [-4.717, 4.537, 5.442], [-6.291, 1.823, 5.441], [-1.573, 4.544, 5.424], [-3.153, 1.817, 5.425], [-0.002, 1.815, 7.36], [-11.014, 4.549, 7.379], [-1.57, 4.547, 7.382], [-3.156, 1.816, 7.378], [-9.427, 1.818, 7.376], [-6.292, 1.827, 7.408], [-7.867, 4.536, 7.412], [-4.714, 4.536, 7.414], [-1.576, 2.721, 7.933], [-11.009, 2.722, 7.928], [-12.583, 0.011, 7.963], [-6.29, 0.012, 7.962], [-3.134, 0.011, 7.969], [-9.449, 0.012, 7.961], [-7.871, 2.713, 8.007], [-4.712, 2.712, 8.008], [-1.582, 2.708, 9.795], [-11.005, 2.711, 9.788], [-6.288, 0.017, 9.853], [-3.119, 0.007, 9.868], [-12.583, 0.021, 9.872], [-9.463, 0.008, 9.857], [-7.873, 2.685, 9.921], [-4.71, 2.684, 9.92], [-4.709, 4.56, 10.442], [-7.872, 4.568, 10.428], [-1.549, 4.495, 10.517], [-11.032, 4.498, 10.51], [-0.001, 1.837, 10.566], [-3.053, 1.788, 10.672], [-9.537, 1.786, 10.659], [-6.29, 1.792, 10.737], [-4.297, 3.167, 12.452], [-8.285, 3.16, 12.419], [-12.583, 3.378, 12.522], [-6.29, 4.46, 13.051], [-10.432, 4.472, 13.076], [-2.156, 4.473, 13.097], [-2.116, 1.384, 13.146], [-10.483, 1.374, 13.117], [-6.287, 1.325, 13.221], [-8.397, 5.112, 14.251], [-4.186, 5.122, 14.282], [-12.591, 5.236, 14.37], [-12.596, 2.056, 14.393], [-4.169, 1.994, 14.46], [-8.42, 1.985, 14.412], [-6.286, 3.349, 15.128], [-10.538, 3.354, 15.111], [-2.064, 3.367, 15.149], [-2.167, 0.638, 15.91], [-6.291, 0.6, 15.922], [-10.422, 0.626, 15.868], [-4.212, 4.737, 16.609], [-8.37, 4.718, 16.564], [-12.606, 4.669, 16.612], [-4.208, 2.392, 16.791], [-8.374, 2.385, 16.731], [-12.593, 2.315, 16.744], [-2.121, 4.087, 17.879], [-6.282, 4.071, 17.886], [-10.493, 4.058, 17.818], [-2.114, 1.728, 17.995], [-6.295, 1.723, 17.99], [-10.482, 1.708, 17.935], [-4.203, 0.394, 18.728], [-8.414, 0.374, 18.652], [-12.572, 0.356, 18.668], [-4.199, 3.122, 19.565], [-8.374, 3.08, 19.43], [-12.619, 3.07, 19.43], [-2.13, 4.412, 20.223], [-6.271, 4.415, 20.225], [-10.496, 4.464, 20.121], [-2.096, 1.314, 20.319], [-6.309, 1.314, 20.314], [-10.494, 1.401, 20.264], [-4.203, 5.203, 21.52], [-8.417, 5.041, 21.302], [-12.57, 5.032, 21.31], [-4.204, 2.033, 21.694], [-8.396, 1.956, 21.515], [-12.59, 1.949, 21.514]]}}], "notes_on_the_results": {"notes": ["the search could add or remove atoms at the chemical potentials given, as if from a reservoir, and the interface energy includes what that gained; had the two crystals been their only source, with pure elements left over or the alloy's proportions shifted, the same cells would give 2.18 J/m², or less if those elements reacted in turn"]}, "run_times": ["structure search with the learned potential PET-MAD, 2 runs (193 to 213 atoms): 1,149 to 1,289 s each on 16 vCPUs (AMD EPYC).", "r²SCAN relaxation in our DFT code, 2 runs (193 to 213 atoms): 424 to 1,617 s each on 16 vCPUs (AMD EPYC, Intel Xeon).", "r²SCAN single point in our DFT code (193 atoms): 1,552 s on 16 vCPUs (AMD EPYC).", "r²SCAN single point in our DFT code (213 atoms): 593 s on 16 vCPUs (Intel Xeon)."]}